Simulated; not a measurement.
{"formula": "Mn2VAl", "space_group": "Fm-3m", "property": "relaxed structure and ground state", "method": {"name": "r²SCANh", "program": "dft", "in_general": "The crystal is relaxed with density functional theory in a plane-wave PAW code, using r²SCANh, a hybrid of r²SCAN with a tenth of exact exchange, with spin. DFT starts from a learned potential's guess (PET-MAD or PET-OMat) where that lies near the starting structure, and from the starting structure too where the guess goes far. A few collinear magnetic orders are tried wherever a moment survives, and the relaxation keeps the starting symmetry unless such an order lowers it. All this is at 0 K, for perfectly ordered crystals, without zero-point energy, spin–orbit coupling, a Hubbard U or long-range dispersion forces. Here r²SCAN relaxes each crystal first and searches its magnetic orders. r²SCANh then relaxes it again on a coarser k-mesh, and its energy is corrected to the usual mesh by the change that r²SCAN shows between the two. That leaves an error of about 2 meV per atom in an insulator, and up to 20 in a metal. Where both functionals give a crystal no moments and a gap of over 0.15 eV, and r²SCAN shows that the coarser mesh displaces its structure, that is corrected in the same way.", "caveats": ["In a magnetic alloy or element, r²SCANh has several states of the d orbitals, and one of lower symmetry may lie below this one. In our tests in HSE06 one did in four of eight such metals, by 0.04 to 0.21 eV per atom."]}, "notes": ["In a magnetic alloy or element, r²SCANh has several states of the d orbitals, and one of lower symmetry may lie below this one. In our tests in HSE06 one did in four of eight such metals, by 0.04 to 0.21 eV per atom.", "r²SCANh began from r²SCAN's result, and ran on a coarser k-mesh. Its energy is corrected to the usual mesh by the change that r²SCAN shows between the two, which in a metal leaves it uncertain by 5 to 20 meV per atom."], "structure": {"cell": {"a": 6.141}, "sites": [["Mn", "8c", 0.25, 0.25, 0.25], ["V", "4a", 0, 0, 0], ["Al", "4b", 0.5, 0.5, 0.5]], "relaxed_in": "r²SCANh", "starting_structure": "a calculated one from the Materials Project", "before_relaxation": {"space_group": "Fm-3m", "cell": {"a": 6.061}, "sites": [["Mn", "8c", 0.25, 0.25, 0.25], ["V", "4a", 0, 0, 0], ["Al", "4b", 0.5, 0.5, 0.5]]}}, "values": {"volume_Å3_per_atom": 14.47, "density_g_per_cm3": 5.39, "band_gap_eV": 0.0, "magnetic_order": "ferrimagnetic", "net_spin_moment_μB_per_formula_unit": 4.34, "largest_atomic_spin_moment_μB": 3.65}, "notes_on_the_results": {"notes": ["Relaxed Mn₂VAl: space group Fm-3m, 4 atoms in the primitive cell, 14.47 Å³ per atom, 5.39 g/cm³", "Neighbours: Mn has 4 Al at 2.66 Å, 4 V at 2.66 Å and 6 Mn at 3.07 Å. V has 8 Mn at 2.66 Å and 6 Al at 3.07 Å. Al has 8 Mn at 2.66 Å and 6 V at 3.07 Å.", "Formation energy: −0.379 eV per atom, from antiferromagnetic δ-Mn (space group Im-3m, not its usual form), bcc V (space group Im-3m) and fcc Al (space group Fm-3m).", "Magnetism: ferrimagnetic, with a net moment of 4.34 μB per formula unit (μ₀M = 0.874 T). Spins are opposed in all of the Mn–V pairs at 2.66 Å and in none of the Mn–Mn pairs at 3.07 Å. The moments within atomic spheres, whose radii are about 0.4 of each atom's shortest bond and so grow with it, are Mn 3.65, V −2.39, Al −0.07 μB. This order is the lowest that a search in r²SCAN found from seven collinear starts.", "r²SCAN had relaxed the crystal to 13.87 Å³ per atom.", "Band gap (r²SCANh): none, so it is a metal."]}, "run_times": {"this_calculation": ["r²SCAN single point, 2 runs (spin-polarised): 14 s (4 atoms, 6×6×6 k-mesh) and 17 s (8 atoms, 256 k-points, light settings) on 4 vCPUs.", "r²SCAN relaxation (4 atoms, 9×9×9 k-mesh, spin-polarised, 7 steps): 13 s on 4 vCPUs (AMD EPYC).", "r²SCAN relaxation, 2 runs (spin-polarised): 8 s (4 atoms, 16×16×16 k-mesh, 5 steps) and 12 s (8 atoms, 392 k-points, 7 steps) on 16 vCPUs (AMD EPYC).", "r²SCAN single point, 9 runs (spin-polarised): from 5 s (4 atoms, 8×8×8 k-mesh, light settings) to 16 s (8 atoms, 256 k-points, light settings) on 4 vCPUs, summing to 82 s.", "r²SCANh single point, 2 runs (4 atoms, 432 k-points, spin-polarised): 27 to 33 s each on 16 vCPUs (AMD EPYC).", "r²SCANh relaxation (4 atoms, 432 k-points, spin-polarised, 4 steps): 3.5 min on 16 vCPUs (Intel Xeon).", "Together these used 85 vCPU-minutes."]}}